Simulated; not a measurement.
{"formula": "KTl3Pu2Se6", "space_group": "C2/m", "property": "relaxed structure and formation energy", "method": {"name": "r²SCAN+rVV10", "program": "dft", "known_error": "On compounds of Pa to Cm in our tests, with or without rVV10, it missed over 50 measured formation enthalpies by 0.07 to 0.08 eV per atom and 147 volumes by 2.2% on average."}, "notes": ["A learned potential took the relaxation's first steps, and DFT finished it. No distortion of lower symmetry was looked for, except any that an order of spins or orbitals brings, so the crystal may be unstable against one.", "The values with spin–orbit coupling rest on a further run, with no atom moved and the spins started along c. All the others leave it out. With Pa to Cm we haven't tested the coupling's effect on the formation energy against measurement, and it can differ much between functionals and between programs.", "The hull is built from a list of measured and predicted phases of these elements, in the same method. Most of those were relaxed by a learned potential and then loosely by DFT, which in a few left the potential's cell as it was.", "In our tests the cohesive energies of Th to Cm missed by up to 1 eV per atom.", "Without spin–orbit coupling, which lowers free atoms of Tl, Pb, Bi and Po, the cohesive energy is too high.", "The density takes Pu's mass number as 244.", "A label such as Tl1 counts that element's sites, in the structure's order.", "The formation energy is relative to bcc K, hcp Tl, distorted δ-Pu (not its usual form, antiferromagnetic in r²SCAN+rVV10, unlike the real metal) and trigonal Se.", "Our list of phases has no other structure of this formula, so none was compared.", "A partly filled 5f shell has several states in r²SCAN, and a calculation can end in one that is up to 0.1 eV per atom above the lowest, with another gap and another ranking of the magnetic orders.", "The moments on plutonium are the spins alone, without the orbital moment, which opposes the spin and is usually as large or larger. The real moments on plutonium, and their order, may be quite different, or they may vanish. With five 5f electrons plutonium's real moment is about 1 μB at most, and with six it is zero, so a larger spin here doesn't mean a larger real moment.", "Plutonium has no stable isotope, so this crystal is radioactive.", "r²SCAN+rVV10 can choose the wrong magnetic order, or give one to a crystal that really has none."], "caution": "Some of these results are doubtful; see the notes after them.", "values": {"formation_energy_eV_per_atom": -1.16, "energy_above_hull_meV_per_atom": 49, "cohesive_energy_eV_per_atom": 3.79, "band_gap_eV": 0.15, "gap_is_direct": false, "least_direct_gap_eV": 0.21, "density_g_per_cm3": 7.42, "volume_Å3_per_atom": 30.09, "magnetic_order": "antiferromagnetic", "kind_of_order_is_decided_in_this_method": true, "net_moment_μB_per_formula_unit": 0.0, "formation_energy_with_spin_orbit_eV_per_atom": -1.133, "band_gap_with_spin_orbit_eV": 0.14, "dimensions_of_bonding": 3, "is_polar": false, "nearest_neighbours_Å": {"Pu–Se": 2.7, "Tl–Se": 3.08, "K–Se": 3.21}, "neighbours": {"K": "6 Se (4 at 3.21 and 2 at 3.34 Å) [KSe₆ octahedron, angles 77 to 103°]", "Tl1": "6 Se (4 at 3.08 and 2 at 3.33 Å) [TlSe₆ octahedron, angles 76 to 104°]", "Tl2": "6 Se at 3.15 to 3.49 Å [TlSe₆ octahedron, uneven bonds, angles 79 to 99°]", "Pu": "6 Se at 2.70 to 2.92 Å [PuSe₆ octahedron, angles 84 to 97°]", "Se1": "2 Pu at 2.86 Å (97° apart), 3 Tl (1 at 3.15 and 2 at 3.34 Å) and 1 K at 3.34 Å", "Se2": "3 Pu (1 at 2.89 and 2 at 2.92 Å) and 3 Tl (1 at 3.33 and 2 at 3.35 Å)", "Se3": "1 Pu at 2.70 Å, 3 Tl (2 at 3.08 and 1 at 3.49 Å) and 2 K at 3.21 Å"}, "lowest_mixture_of_other_formulas": [{"formula": "Tl4PuSe4", "space_group": "C2/m", "share_of_atoms": 0.562, "formation_energy_eV_per_atom": -0.864, "structure_is_from": "Alexandria"}, {"formula": "KPuSe2", "space_group": "R-3m", "share_of_atoms": 0.25, "formation_energy_eV_per_atom": -1.837, "structure_is_from": "Alexandria"}, {"formula": "KPu2Se6", "space_group": "Immm", "share_of_atoms": 0.188, "formation_energy_eV_per_atom": -1.406, "structure_is_by_analogy": true}], "energy_above_that_mixture_meV_per_atom": 49}, "structure": {"cell": {"a": 19.442, "b": 4.275, "c": 8.978, "beta": 104.54}, "sites": [["K", "2a", 0, 0, 0], ["Tl", "2c", 0, 0, 0.5], ["Tl", "4i", 0.3429, 0, 0.1704], ["Pu", "4i", 0.3284, 0, 0.6687], ["Se", "4i", 0.1769, 0, 0.1229], ["Se", "4i", 0.1758, 0, 0.5547], ["Se", "4i", 0.4716, 0, 0.7248]], "relaxed_in": "r²SCAN+rVV10", "before_relaxation": {"source": "a calculated one from the Alexandria database", "space_group": "C2/m", "cell": {"a": 19.766, "b": 4.262, "c": 9.161, "beta": 104.51}, "sites": [["K", "2a", 0, 0, 0], ["Tl", "2c", 0, 0, 0.5], ["Tl", "4i", 0.3392, 0, 0.1676], ["Pu", "4i", 0.3272, 0, 0.6639], ["Se", "4i", 0.1769, 0, 0.1294], ["Se", "4i", 0.1778, 0, 0.5541], ["Se", "4i", 0.469, 0, 0.7244]]}}, "notes_on_the_results": {"notes": ["Through its 6 Se, Tl1 shares edges with 6 Tl and 4 Pu, and corners with 2 Pu. Through its 6 Se, Tl2 shares edges with 6 Tl and 4 Pu, and corners with 5 Pu. Through its 6 Se, Pu shares edges with 6 Tl and 4 Pu, and corners with 6 Tl. That count leaves out K.", "Its gap is called direct or indirect in the zone of the magnetic cell, which is twice as large as the crystal's primitive cell and folds its bands. r²SCAN puts the filled 5f levels of plutonium too high and the empty ones too low, so the real gap may be much wider than r²SCAN's.", "Spin–orbit coupling changes the gap by at most a third, and on average narrows the direct gaps by under a third of the least one, so the bands are taken not to be inverted by it. Its band edges weren't searched for again with spin–orbit coupling, so its gap with that may be too wide."]}, "run_times": {"relaxation_and_ground_state": ["The learned potential PET-OMat, first guess at the structure, which DFT may not use (12 atoms): 8 s on 4 vCPUs (AMD EPYC).", "r²SCAN+rVV10 single point (12 atoms, 24 k-points, spin-polarised): 3.4 min on 4 vCPUs (Intel Xeon).", "r²SCAN+rVV10 single point, 14 runs (spin-polarised, light settings): from 75 s (12 atoms, 150 k-points) to 40 min (24 atoms, 80 k-points) on 16 vCPUs (Intel Xeon), summing to 78 min.", "r²SCAN+rVV10 relaxation, 4 runs (spin-polarised): from 3.3 min (12 atoms, 120 k-points, 3 steps) to 21 min (24 atoms, 144 k-points, 5 steps) on 16 vCPUs (Intel Xeon), summing to 33 min.", "r²SCAN+rVV10 single point with band energies, 4 runs (24 atoms, spin-polarised): from 3.1 min (24 k-points, bands at 11 k-points) to 11 min (144 k-points, bands at 37 k-points) on 16 vCPUs (Intel Xeon), summing to 33 min.", "r²SCAN+rVV10+SOC single point with band energies (24 atoms, 24 k-points, bands at 11 k-points): 25 min on 16 vCPUs (Intel Xeon).", "Together these used 45 vCPU-hours."]}}